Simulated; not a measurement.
{"formula": "Sr3CoRuO6", "space_group": "C2/c", "property": "dielectric response", "method": {"name": "r²SCAN+U (U = 2.3 eV on Co) finite displacements for the vibrations and the Born charges, by forces and Berry phases, and HSE06 perturbation theory for the electronic permittivity, at 0 K, in its magnetic order and averaged over that order's domains", "program": "dft", "known_error": "In our tests of this method on magnetic insulators in which HSE06 gave a value, most of them with a U, the electronic permittivity was typically 5% from the measured one (12 crystals, whose mean errors reached 10%), and the static one typically 7% (15, many measured at room temperature, whose mean errors reached 21%), but no tested crystal had a moment on a 4d or 5d metal."}, "notes": ["Perturbation theory here doesn't take r²SCAN with spin, so the electronic permittivity is HSE06's, on the same structure.", "The indices and the reflectance, at normal incidence, hold well below the gap and above the vibrations, and the polarisability is by Clausius and Mossotti's relation. A single permittivity is a mean over directions, and the single index and the reflectance follow from the mean electronic permittivity. The principal indices are listed lowest first, and the birefringence is their spread.", "Tensors have x along a and y in the plane of a and b, and a Born tensor is that of the atom at its site's listed position, with a row for each direction of the field. An element's sites are numbered in the structure's order.", "The listed frequencies are harmonic, at Γ and transverse, with each degenerate set given once. Stability away from Γ wasn't calculated.", "The remaining notes are on the crystal's structure and ground state.", "r²SCAN+U can choose the wrong magnetic order, or give one to a crystal that really has none.", "With a U, an order of the d orbitals can distort a crystal far more than it really does."], "caution": "Some of these results are doubtful; see the notes after them.", "values": {"static_permittivity": 12.8, "electronic_permittivity": 4.32, "ionic_permittivity": 8.5, "refractive_index": 2.08, "principal_refractive_indices": [2.005, 2.029, 2.195], "birefringence": 0.189, "reflectance_below_the_gap": 0.123, "electronic_polarisability_Å3_per_formula_unit": 18.7, "static_permittivity_tensor": [[13.5, 0, -0.1], [0, 11.8, 0], [-0.1, 0, 13.1]], "electronic_permittivity_tensor": [[4.63, 0, 0.31], [0, 4.02, 0], [0.31, 0, 4.31]], "born_charges_e": [{"site": "Sr1", "mean": 2.66, "tensor": [[2.76, 0, -0.39], [0, 2.69, 0], [-0.41, 0, 2.52]]}, {"site": "Sr2", "mean": 2.66, "tensor": [[2.34, 0.19, -0.19], [0.25, 2.89, 0.32], [-0.17, 0.21, 2.77]]}, {"site": "Co", "mean": 1.62, "tensor": [[2.18, 0, 0.66], [0, 1.17, 0], [0.7, 0, 1.5]]}, {"site": "Ru", "mean": 3.81, "tensor": [[5.09, -0.79, 0.67], [-0.61, 2.89, 0.41], [0.75, 0.43, 3.45]]}, {"site": "O1", "mean": -2.35, "tensor": [[-3.16, 0.75, 0.26], [0.7, -2.01, -0.21], [0.24, -0.36, -1.89]]}, {"site": "O2", "mean": -2.19, "tensor": [[-2.16, -0.29, -0.47], [-0.43, -2.6, -0.26], [-0.5, -0.2, -1.8]]}, {"site": "O3", "mean": -2.16, "tensor": [[-2.03, -0.05, -0.06], [-0.12, -1.65, 0.49], [-0.1, 0.42, -2.8]]}], "infrared_active_frequencies_cm-1": [107, 121, 121, 132, 132, 143, 155, 155, 168, 181, 190, 201, 202, 220, 244, 261, 285, 298, 311, 332, 342, 347, 357, 379, 382, 395, 484, 489, 491, 513, 537, 538, 581], "permittivity_that_each_adds": [0.01, 0.11, 0.01, 0.07, 0.0, 0.21, 0.31, 0.09, 0.1, 1.37, 0.43, 0.6, 1.13, 0.01, 0.37, 0.53, 0.01, 0.0, 0.02, 0.29, 0.22, 0.13, 0.04, 0.47, 0.24, 0.31, 0.1, 0.01, 0.3, 0.26, 0.18, 0.47, 0.13], "other_optical_frequencies_cm-1": [104, 110, 113, 124, 126, 138, 149, 155, 167, 177, 195, 199, 205, 207, 226, 244, 257, 265, 326, 352, 358, 369, 371, 448, 529, 550, 552, 582, 635, 657], "highest_polar_longitudinal_frequency_cm-1": 667}, "structure": {"cell": {"a": 9.116, "b": 9.638, "c": 6.794, "beta": 92.68}, "sites": [["Sr", "4e", 0, 0.1148, 0.25], ["Sr", "8f", 0.1832, 0.4323, 0.3897], ["Co", "4e", 0, 0.7637, 0.25], ["Ru", "4c", 0.25, 0.25, 0], ["O", "8f", 0.0695, 0.3484, 0.0544], ["O", "8f", 0.1224, 0.0868, 0.9082], ["O", "8f", 0.2145, 0.3141, 0.7142]], "relaxed_in": "r²SCAN+U (U = 2.3 eV on Co)", "starting_structure": "a calculated one from the Materials Project"}, "ground_state": {"method": "r²SCAN+U", "program": "dft", "energy_above_hull_meV_per_atom": 0, "magnetic_order": "antiferromagnetic"}, "notes_on_the_results": {"notes": ["Of the 8.50 that the ions add to the mean permittivity, 1.37 comes from the vibration at 181 cm⁻¹ (kinetic energy 44% Sr, 28% Ru and 21% O) and 1.13 from that at 202 cm⁻¹ (58% Sr, 21% Ru and 20% O). The lowest vibration that adds 0.1 or more is at 121 cm⁻¹ (87% Sr), and adds 0.11. The polar vibrations' mean frequency, weighted by what each adds and taken over inverse squares, is 223 cm⁻¹.", "The lowest optical vibration's kinetic energy is 53% Co and 40% Sr, and the highest one's 100% O.", "Where the gap without exact exchange is narrow or closed, as it is here, HSE06's electronic permittivity can be far off.", "The structure's symmetry forbids piezoelectricity.", "A comparison in PBEsol, with a U of 3.32 eV on Co and 3.5 eV on Ru, on the crystal relaxed again, gave no result. One of its runs stopped before its end. That relaxation, and any run in PBEsol with phonons or Berry phases, count in this record's times, but not in its values.", "The remaining notes are on the crystal's structure and ground state.", "The crystal's relaxation began in space group R-3c with 22 atoms in the primitive cell, and didn't keep that symmetry.", "The crystal has moments on Ru, which has no U, and in our tests on such compounds the gap in r²SCAN+U was typically a third of HSE06's.", "The ground state leaves out spin–orbit coupling, which is strong on Ru, and can change or remove the moments, and with them the order and any gap."]}, "run_times": {"this_property": ["r²SCAN+U finite-difference Γ-point phonons with their ground state (44 atoms, 64 k-points, spin-polarised): 2.0 h on 16 vCPUs (AMD EPYC).", "r²SCAN+U single point with Berry-phase polarisation, 67 runs (44 atoms, 96 k-points, spin-polarised): 7.5 to 17 min each on 32 vCPUs, summing to 14 h.", "HSE06 single point (44 atoms, 18 k-points, spin-polarised): 54 min on 16 vCPUs (AMD EPYC).", "HSE06 DFPT permittivity and Born charges with their ground state (44 atoms, 18 k-points, further k-points of its own for the field's response, spin-polarised): 26 min on 32 vCPUs (AMD EPYC).", "PBEsol+U single point, 3 runs (44 atoms, spin-polarised): from 17 s (16 k-points) to 66 s (64 k-points) on 16 vCPUs (AMD EPYC), summing to 1.7 min.", "PBEsol+U search for the lowest filling of the orbitals (44 atoms, 6 k-points, spin-polarised, light settings): 8.4 min on 4 vCPUs (AMD EPYC).", "PBEsol+U relaxation (44 atoms, 16 k-points, spin-polarised, 7 steps): 42 s on 16 vCPUs (AMD EPYC).", "PBEsol+U single point with band energies, 2 runs (44 atoms, 64 k-points, spin-polarised): 70 s (bands at 45 k-points) and 2.0 min (bands at 84 k-points) on 16 vCPUs (AMD EPYC).", "PBEsol+U DFPT Γ-point phonons, permittivity and Born charges with their ground state, unfinished (44 atoms, 40 k-points, spin-polarised): 20 h on 16 vCPUs (AMD EPYC).", "Together these used 838 vCPU-hours."]}}